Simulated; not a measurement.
{"formula": "Ni2IrPt", "space_group": "P4/mmm", "property": "magnetic ordering temperature, exchange couplings and magnons", "method": {"name": "r²SCAN linear response, with a classical Monte Carlo", "program": "The DFT code and UppASD 6.0.2"}, "notes": ["The spins are turned slightly, with all the electrons free to relax, and the energy is mapped on E = −Σ J e·e over pairs of unit vectors, so a positive J favours parallel spins.", "The Curie–Weiss temperature is much rougher than an ordering temperature, and can have the wrong sign where couplings compete.", "A coupling's neighbours are the number of such pairs that an atom of its first site has, on average.", "The values leave out spin–orbit coupling.", "The remaining notes are on the crystal's structure and ground state.", "r²SCAN can give a metal moments that are too large, or that the real one lacks, and can choose the wrong order."], "caution": "Some of these results are doubtful; see the notes after them.", "structure": {"cell": {"a": 2.681, "c": 7.116}, "sites": [["Ni", "2g", 0, 0, 0.2437], ["Ir", "1c", 0.5, 0.5, 0], ["Pt", "1d", 0.5, 0.5, 0.5]], "relaxed_in": "r²SCAN", "starting_structure": "a calculated one from the Alexandria database"}, "values": {"neel_temperature_K": 364, "mean_field_temperature_K": 412, "curie_weiss_temperature_K": 192, "model_keeps_the_order": true, "magnon_bandwidth_meV": 211, "fastest_magnon_speed_km_per_s": 53, "mean_spins_with_what_they_induce_μB": {"Ni": 1.23}, "chief_couplings": [{"pair": "Ni–Ni", "distance_Å": 2.68, "neighbours": 4, "spins": "opposed", "J_meV": 5.3}, {"pair": "Ni–Ni", "distance_Å": 3.47, "neighbours": 1, "spins": "opposed", "J_meV": 3.2}, {"pair": "Ni–Ni", "distance_Å": 3.65, "neighbours": 1, "spins": "opposed", "J_meV": 0.29}, {"pair": "Ni–Ni", "distance_Å": 3.79, "neighbours": 4, "spins": "parallel", "J_meV": 6.1}, {"pair": "Ni–Ni", "distance_Å": 4.38, "neighbours": 4, "spins": "parallel", "J_meV": 5.4}, {"pair": "Ni–Ni", "distance_Å": 4.53, "neighbours": 4, "spins": "parallel", "J_meV": 2.2}, {"pair": "Ni–Ni", "distance_Å": 5.14, "neighbours": 4, "spins": "opposed", "J_meV": -9.5}, {"pair": "Ni–Ni", "distance_Å": 5.26, "neighbours": 4, "spins": "opposed", "J_meV": -3.1}, {"pair": "Ni–Ni", "distance_Å": 5.36, "neighbours": 4, "spins": "parallel", "J_meV": 3.9}]}, "ground_state": {"method": "r²SCAN", "program": "dft", "energy_above_hull_meV_per_atom": 36, "magnetic_order": "antiferromagnetic"}, "notes_on_the_results": {"notes": ["In this calculation it is a metal.", "All of one atom's couplings add up to: Ni +107 meV. In such a sum each counts as positive where it favours this order. The model fades them out between 12 and 24 Å, and each sum is of the faded ones, though the chief couplings are given whole. In the model, parallel spins lie 29 meV per spin above this order, with the structure held.", "In the model this order is stable against every small turn, so no spiral, canting or other order lies lower.", "Couplings that oppose this order cancel 35% of those that favour it. The Monte Carlo's figure is sensitive to errors in that share.", "The magnons are from linear spin-wave theory without anisotropy. The higher magnons would be broadened by the electrons' spin flips.", "The response is on a k-mesh of 1,183 points, with a smearing of 0.1 eV.", "A metal's distant couplings converge slowly. In our test on 142 metals of up to 16 atoms, by the force theorem, a k-mesh 1.5 times as fine, with the couplings faded out by 36 Å, changed the mean-field temperature by a median 1%. It changed those stiffnesses and magnon speeds that we would give as values by a median 3%, and one in ten by over 14%, and it reversed the order's stability against small turns in 9 of the metals."]}, "run_times": {"this_property": ["r²SCAN single point (8 atoms, 150 k-points, spin-polarised, light settings): 14 s on 4 vCPUs (Intel Xeon).", "r²SCAN single point with exchange couplings (8 atoms, 1,183 k-points, spin-polarised): 23 min on 8 vCPUs (Intel Xeon).", "UppASD, classical Heisenberg Monte Carlo temperature scan with the model's ground state and spin waves (4 spins and 4,464 couplings per cell, supercells of some thousands of spins): 8.4 min on 4 vCPUs (AMD EPYC).", "Together these used 3.6 vCPU-hours."]}}